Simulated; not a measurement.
{"formula": "Hg3USe2Cl6", "space_group": "C2/m", "property": "electric field gradients and quadrupole couplings", "method": {"name": "r²SCAN+rVV10", "program": "dft", "known_error": "These runs use the DFT code's usual PAW data, as the ground state did."}, "notes": ["The gradients are for atoms at rest. Vzz is the tensor's principal value of largest size. A coupling is the size of eQVzz/h, for the isotope's tabulated quadrupole moment Q (Stone, IAEA, INDC(NDS)-0833, 2021). A site's number counts its element's sites in the structure's order.", "Spin–orbit coupling is left out, which can move the gradients at and beside Hg and U. In our tests it moved some heavy elements' by next to nothing, and Bi's in Bi₂Se₃ by over half.", "The gradients are those of the magnetic state, whose order, uneven filling of the orbitals or slight distortion can give a site a gradient or an asymmetry that the structure's symmetry forbids. Where it makes a site's atoms differ, the largest is given. An NQR line leaves out the hyperfine field of that order, which would split it.", "The remaining notes are on the crystal's structure and ground state.", "A partly filled 5f shell has several states in r²SCAN, and a calculation can end in one that is up to 0.1 eV per atom above the lowest, with another gap and another ranking of the magnetic orders.", "The ground state's moments on uranium are the spins alone, without the orbital moments that spin–orbit coupling brings. The real moments on uranium, and their order, may be quite different, or they may vanish.", "r²SCAN puts the filled 5f levels of uranium too high and the empty ones too low, so the real gap may be much wider than r²SCAN's, as it was by 1.5 to 2 eV in our tests of three dioxides.", "With spin–orbit coupling a gap in r²SCAN+rVV10 is usually too narrow, so it needn't be nearer the real one than the gap without.", "r²SCAN+rVV10 can choose the wrong magnetic order, or give one to a crystal that really has none."], "caution": "The crystal's structure or ground state is in some doubt; see the notes after the results.", "structure": {"cell": {"a": 15.376, "b": 7.556, "c": 6.51, "beta": 114.54}, "sites": [["Hg", "2a", 0, 0, 0], ["Hg", "4e", 0.25, 0.25, 0], ["U", "2d", 0, 0.5, 0.5], ["Se", "4i", 0.1805, 0, 0.1453], ["Cl", "4i", 0.4047, 0, 0.0506], ["Cl", "8j", 0.1131, 0.2492, 0.4827]], "relaxed_in": "r²SCAN+rVV10", "starting_structure": "a calculated one from the Alexandria database"}, "values": {"sites": {"Hg1": {"Vzz_1e21_V_per_m2": -57.6, "asymmetry": 0.16, "Vzz_axis": "towards a neighbouring Se", "isotope": "201Hg", "quadrupole_coupling_size_MHz": 539, "highest_NQR_line_MHz": 271}, "Hg2": {"Vzz_1e21_V_per_m2": -49.4, "asymmetry": 0.26, "Vzz_axis": "towards a neighbouring Se", "isotope": "201Hg", "quadrupole_coupling_size_MHz": 463, "highest_NQR_line_MHz": 234}, "U": {"Vzz_1e21_V_per_m2": null}, "Se": {"Vzz_1e21_V_per_m2": -23.2, "asymmetry": 0.57}, "Cl1": {"Vzz_1e21_V_per_m2": 1.6, "asymmetry": 0.43, "isotope": "35Cl", "quadrupole_coupling_size_MHz": 3.17, "highest_NQR_line_MHz": 1.63}, "Cl2": {"Vzz_1e21_V_per_m2": -4.12, "asymmetry": 0.24, "isotope": "35Cl", "quadrupole_coupling_size_MHz": 8.15, "highest_NQR_line_MHz": 4.11}}}, "ground_state": {"method": "r²SCAN+rVV10", "program": "dft", "energy_above_hull_meV_per_atom": 56, "magnetic_order": "ferromagnetic", "kind_of_order_is_decided_in_this_method": false}, "notes_on_the_results": {"notes": ["In 10²¹ V/m², Vzz comes out as +12.2 (asymmetry 0.44) at U. That isn't given as a value, since the f shell may be partly filled, and this calculation can't be relied on for which of its orbitals are filled.", "We haven't compared a gradient at Hg1 and Hg2 with measurement, so the known error doesn't cover it.", "The remaining notes are on the crystal's structure and ground state.", "The magnetic order is undecided, since the lowest states are too close to rank with confidence."]}, "run_times": {"this_property": ["r²SCAN+rVV10 single point with electric field gradients (12 atoms, 256 k-points, spin-polarised): 2.4 min on 16 vCPUs (Intel Xeon)."]}}